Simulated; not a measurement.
{"step": "Rh(CH2CHCH2)(CO)2* → Rh(CH2CHCH)(CO)2* + H*", "covered_by": "CH2CHCH2*, 2 in the cell, or 2.0 a nm²", "face": "RhAl(110)", "about": "Part of a network of reactions for the thermal atomic layer deposition of RhAl on itself. The slab was cut from the crystal at rev-vdW-DF2's lattice (a = 2.990 Å), and is 6.4 Å thick, with its lowest 50% of atoms held and Al and Rh outermost. In rev-vdW-DF2 it had the lowest surface energy of 8 endings of 5 low-index faces that aren't polar, each in its smallest cell, at chemical potentials midway between those of the film's equilibria with its two neighbouring solids. In rev-vdW-DF2's tests of this slab with Cl, CO and an adatom, a finer k-mesh than the energies' moved an energy of adsorption by up to 0.04 eV (2.3%), a wider cell (where the site was the same) by 0.009 eV (0.5%), and more held layers by 0.06 eV (3.7%), where the percentages are of those energies' mean size.", "method": "Plane-wave PAW DFT in our DFT code. rev-vdW-DF2 made the structures and vibrations, from starts that learned potentials proposed, and r²SCAN+rVV10, optB88-vdW and RPBE are single points on those structures. optB88-vdW is close kin to rev-vdW-DF2, so their agreement shows little. RPBE has no dispersion, so it binds large fragments too weakly, to the slab and to each other. A star marks what is adsorbed. Energies are electronic, with no zero-point energy unless they say so. PET-MAD ran with D3 dispersion. The slab is Al32Rh32, with its lowest 32 atoms held, in a cell of 1.01 nm² by 25 Å, with a dipole correction. Its k-mesh is 2×2 shifted for structures and 3×3 for energies, which are extrapolated from a Gaussian smearing of 0.2 eV. Each energy had a search for lower electronic states. rev-vdW-DF2's also tested for a magnet, and the other methods have spin only where it found one. In a bond or a structure the slab's atoms are marked (s) and the layer's (l), and z is from the slab's highest atom under the layer alone. Atoms count as bonded within 1.22 times the sum of their covalent radii plus 0.1 Å, and hollows of different stacking aren't told apart. Wavenumbers are with the slab held still, so by the reduced mass the stretch of a bond to one of its atoms is too low, by up to about half where that atom is much the lighter. The layer is held still too, so the stretch of a heavy atom's bond to one of its light atoms can be several times too low. The layer's copies are spectators, and whatever the equation names is added to them. Every structure has that same count, which stay whole on the slab but are arranged anew, and its energy is taken against the layer alone, as its own search arranged it, which needn't be the lowest way. What is added can squeeze the spectators into the rest of a small cell, which can cost more than on a wide face at this coverage. Only a metal atom that is added, bare or in a complex, may bond to spectators, and not if one of its ligands is their like. Any other bond to one counts as another species, and so as another step. Whether such a layer would form, or last at a process's temperature, isn't tested here. Each reactant and product is at its lowest found, in a cell of its own with the whole layer. But Rh(CH2CHCH2)(CO)2* was sought by landing the free molecule, so a lower form may lie behind a barrier. A path may pass through such a form, and the values still count from the given one.", "the_layer_alone_in_rev-vdW-DF2": {"copies_by_their_bonds": {"C to 1 Rh (×3)": 2}}, "search": "The learned potential PET-MAD began 18 scans and 40 guesses with the bonds half made, tried tops in 64 further arrangements of the spectators, and refined the lowest. DFT tried 3 of its lowest paths, and a lower one may exist. Moves between sites, of the spectators too, are taken to be faster than the step.", "known_errors": ["Against 15 barriers of small molecules on Ru, Rh, Ir and NiAl, derived from measurements (three are those of functionals that match molecular beams, one of them RPBE), the mean absolute error was 0.41 eV (46% of the mean size) in rev-vdW-DF2, 0.50 (55%) in r²SCAN+rVV10, 0.35 (39%) in optB88-vdW and 0.16 (18%) in RPBE. On average rev-vdW-DF2 put the 7 from the gas 0.56 eV (77%) too low, the 5 splittings on the surface 0.29 eV (31%) too low and the 3 recombinations 0.28 eV (22%) too high. In rev-vdW-DF2, 29 differences between them of over 0.2 eV (0.87 on average) were 58% off, and 86% had the right sign. So rev-vdW-DF2 missed our pass mark (0.2 eV and 25%, with differences under 50% off and 85% right in sign). RPBE met it. Trends between faces are barely tested. No measured case had a halogen, a precursor or a large ligand, or was on Mo or a silicide.", "In all 26 whole reactions that were checked against tabulated enthalpies (of metal halides, carbonyls and RuO₄), all four methods put the way from the gaseous precursor to the film too far uphill, by a mean 1.6 to 1.9 eV a molecule (47% to 57% of the mean size). Their spread doesn't show this error, and how it's shared among the steps is unknown.", "That check is of clean faces. Among spectators only two values were checked, water's binding among O on Ru and CO's barrier to burning among O on Rh (with 0.44 of a layer, against the measured 0.5), and the mean absolute error was 0.18 eV (20% of the mean size) in rev-vdW-DF2, 0.33 (37%) in r²SCAN+rVV10, 0.18 (21%) in optB88-vdW and 0.27 (30%) in RPBE. These are too few for a pass.", "A lower arrangement may exist. A fragment that is no step's reactant has seldom had such a start.", "Of 161 random states and tops on covered faces, a search twice as long from another seed found one lower by over 0.1 eV for 29 (18%), by 1.12 eV at most, and only a higher one for 25. It found one for 1 of the 2 that had none.", "In 14 random cases with no spin in the narrower cells, VASP's r²SCAN+rVV10 gave the saddles' heights over their two ends within 0.008 eV of this program's on average (1.0% of their mean size), and 0.04 eV at worst."], "outcome": "The top is a saddle that was converged on DFT's forces, with a negative curvature along its mode. DFT relaxations from its two sides gave the structures before and after it. Those could stop at 0.05 eV/Å, so either may be a shelf and no true minimum.", "top_above_the_reactants_eV": {"covered": {"rev-vdW-DF2": 1.0, "r²SCAN+rVV10": 0.97, "optB88-vdW": 1.09, "RPBE": 1.05, "range": "0.12 eV, 12% of their mean size (0.12 eV without RPBE)"}, "clean": {"rev-vdW-DF2": 1.09, "r²SCAN+rVV10": 1.1, "optB88-vdW": 1.19, "RPBE": 1.35}}, "top_above_the_free_molecule_eV": {"covered": {"rev-vdW-DF2": -1.82, "r²SCAN+rVV10": -2.26, "optB88-vdW": -1.7, "RPBE": 0.34, "range": "2.60 eV, 170% of their mean size (0.56 eV without RPBE)", "signs": "differ, but only by RPBE's"}, "clean": {"rev-vdW-DF2": -1.87, "r²SCAN+rVV10": -2.23, "optB88-vdW": -1.7, "RPBE": -0.12}}, "rise_of_the_top_from_the_clean_face_eV": {"rev-vdW-DF2": 0.04, "r²SCAN+rVV10": -0.04, "optB88-vdW": 0.01, "RPBE": 0.46, "range": "0.50 eV, 364% of their mean size (0.08 eV without RPBE)", "signs": "differ"}, "entrance": "PET-MAD pressed the molecule through the layer onto the slab and lifted it off in several ways, and DFT relaxed only the highest point of the lowest one or two, with the height of its centre held and springs that keep its bonds from stretching far, which can raise it. A point whose layer then moved by over 0.8 Å is passed over, so the easiest way in may be lower. It lay 4.6 Å from the slab, and at -0.18 eV against the free molecule in rev-vdW-DF2. So no clear barrier over the gas was seen, but the potential may hide one further in.", "rates": {"about": "By transition-state theory, at kT/h over the highest in free energy of the top and the two sides, with no tunnelling, diffusion or count of equivalent paths. Where two fragments meet, a constant is per site, and is to be multiplied by both coverages. The adsorbate's atoms vibrate harmonically on a rigid slab, with imaginary modes and those under 50 cm⁻¹ raised to that, which understates the entropy of what is loosely bound. They leave out the layer's own vibrations and the entropy of its arrangements. The products apart have no energy here, so no rise to them is counted.", "°C": [200, 300, 400], "forward": {"rev-vdW-DF2_zero_point_change_to_the_top_eV": -0.18, "rev-vdW-DF2_prefactor_over_the_top_at_300_°C_per_s": "1.3e+13", "log10_rate_constant_per_s": {"rev-vdW-DF2": [4.3, 5.9, 7.1], "r²SCAN+rVV10": [4.7, 6.2, 7.3], "optB88-vdW": [3.4, 5.1, 6.4], "RPBE": [3.8, 5.5, 6.7], "range": [1.3, 1.1, 0.9], "range_without_RPBE": [1.3, 1.1, 0.9]}}, "from_the_gas": {"about": "Of an ideal gas that is trapped at every collision, and then either leaves or takes this step, on 15 sites a nm². It assumes a free way to where the path begins, which may be a ready hole in the layer, so the real chance may be orders of magnitude lower.", "collisions_per_site_and_s_at_10_Pa": [5700.0, 5200.0, 4800.0], "log10_chance_per_collision_if_the_way_in_is_free": {"rev-vdW-DF2": [0.0, 0.0, 0.0], "r²SCAN+rVV10": [0.0, 0.0, 0.0], "optB88-vdW": [0.0, 0.0, 0.0], "RPBE": [-9.0, -8.5, -8.1], "range": [9.0, 8.5, 8.1], "range_without_RPBE": [0.0, 0.0, 0.0]}}}, "in_rev-vdW-DF2": {"apart": {"Rh(CH2CHCH2)(CO)2*": "Rh to 2 Al and 2 Rh; C to 1 Rh (×3)"}, "along_the_path": {"before": {"eV_against_the_top_on_the_structures_mesh": -0.83, "parting_C7–H8_Å": 1.1, "bonded": "Rh to 1 Al and 2 Rh; C to 1 Rh (×3)"}, "top": {"eV_against_the_top_on_the_structures_mesh": 0.0, "parting_C7–H8_Å": 1.64, "bonded": "Rh to 1 Al and 2 Rh; C to 1 Rh (×3); H to 1 Rh"}, "after": {"eV_against_the_top_on_the_structures_mesh": -0.23, "parting_C7–H8_Å": 2.42, "bonded": "Rh to 1 Al and 2 Rh; C to 1 Rh (×3); H to 1 Al and 1 Rh"}}, "at_the_top": {"bonds_to_the_slab_Å": {"Rh1–Al(s)": [2.37], "Rh1–Rh(s)": [2.79, 2.86], "C7–Rh(s)": [2.15], "H8–Rh(s)": [1.63], "C10–Rh(s)": [1.98], "C12–Rh(s)": [2.02]}, "own_bonds_Å": {"Rh1–C2": 2.21, "Rh1–C5": 2.17, "C2–C5": 1.42, "Rh1–C7": 2.47, "C5–C7": 1.42, "Rh1–C10": 2.05, "C10–O11": 1.19, "Rh1–C12": 2.02, "C12–O13": 1.19}, "bader_charge_e": -1.14, "bader_charges_e": {"Rh1": -0.05, "C2": -0.16, "C5": -0.08, "C7": -0.27, "C10": 0.77, "O11": -1.12, "C12": 0.77, "O13": -1.12}, "work_function_eV": {"the_layer_alone": 4.18, "with_it": 4.18}, "wavenumbers_cm-1": "781i 75 86 109 116 129 167 169 209 214 226 344 352 371 379 384 385 427 444 481 499 557 697 822 865 929 964 1079 1220 1237 1371 1448 1744 1778 1820 2892 2999 3029 3087", "to_the_nearest_spectators_Å": ["O13–H(l) 2.41", "H9–C(l) 2.63"], "structure_Å": "Rh1 0.00 0.00 1.98; C2 0.83 -1.80 2.96; H3 0.97 -2.54 2.15; H4 0.33 -2.16 3.86; C5 1.74 -0.72 3.07; H6 1.81 -0.22 4.05; C7 2.47 -0.10 2.02; H8 3.64 -1.13 1.53; H9 2.99 0.79 2.38; C10 -0.40 2.01 1.94; O11 -0.64 2.65 2.91; C12 -2.00 -0.32 2.02; O13 -2.73 -0.24 2.96; Al(s) 0.65 -0.67 -0.20; Rh(s) -2.00 -0.57 0.02; Rh(s) -0.28 1.91 -0.03; Rh(s) 3.19 -0.62 0.05; H(l) -3.10 -2.59 2.56; C(l) 5.18 2.22 2.07"}}, "run_times": ["a search for a fragment's layers with the learned potential PET-MAD (144 atoms): 6,071 s on 16 vCPUs (AMD EPYC).", "anneals by molecular dynamics, and relaxations with a learned potential, and not DFT (80 atoms): 116 s on one shared H100.", "relaxations with a learned potential, and not DFT (80 atoms): 1 s on one shared H100.", "rev-vdW-DF2 relaxation of a slab in our DFT code, 5 runs (80 atoms): 106 to 198 s each on 16 vCPUs (AMD EPYC, Intel Xeon).", "rev-vdW-DF2 single point on a slab in our DFT code, with a search for lower electronic states, 3 runs (80 to 93 atoms): 29 to 580 s each on 16 vCPUs (AMD EPYC, Intel Xeon).", "a search for a fragment's poses with the learned potential PET-MAD (77 atoms): 790 s on 16 vCPUs (AMD EPYC).", "a search for a step's saddles with the learned potential PET-MAD, 2 runs (77 to 93 atoms): 624 to 1,423 s each on 16 vCPUs (AMD EPYC, Intel Xeon).", "a search for a fragment's poses among spectators with the learned potential PET-MAD (93 atoms): 1,228 s on 16 vCPUs (Intel Xeon).", "rev-vdW-DF2 search for a saddle and its ends in our DFT code, with the learned potential PET-MAD choosing the steps (93 atoms): 783 s on 16 vCPUs (Intel Xeon).", "r²SCAN+rVV10 single point on a slab in our DFT code, with a search for lower electronic states, 2 runs (80 to 93 atoms): 106 to 160 s each on 16 vCPUs (AMD EPYC).", "optB88-vdW single point on a slab in our DFT code, with a search for lower electronic states, 2 runs (80 to 93 atoms): 50 to 52 s each on 16 vCPUs (AMD EPYC, Intel Xeon).", "RPBE single point on a slab in our DFT code, with a search for lower electronic states, 2 runs (80 to 93 atoms): 39 to 42 s each on 16 vCPUs (AMD EPYC, Intel Xeon).", "rev-vdW-DF2 force constants of an adsorbate by finite differences in our DFT code, 3 runs (93 atoms): 335 to 365 s each on 16 vCPUs (AMD EPYC, Intel Xeon)."]}